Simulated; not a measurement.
{"material": "amorphous SiZnO₃ on 4H-SiC", "family": "amorphous insulators on GaN and silicon carbide", "design": {"channel": "4H-SiC", "host": "Si", "guest": "Zn", "share": 0.5, "nitrogen": 0}, "what": "one periodic stack of amorphous SiZnO₃ and 4H-SiC(0001), with two interfaces", "formula": "Zn23C120H24O81Si143", "method": "Quenched from the melt with the learned potential PET-MAD, and partly relaxed in r²SCAN with the channel's inner planes held. The barriers use this stack's line-up, HSE06 edges for the channel, and dielectric-dependent PBE0 edges for the vibrating glass. The channel is two mirrored halves, whose backs are capped with hydrogen and face each other across a gap.", "check_against_measurements": {"summary": "Barriers for holes were compared with 18 photoemission values from three groups, mostly of simple oxides on GaN. A change of insulator within one group's values was 0.63 eV off, against 1.03 eV for predicting no change, but among the metal oxides alone it was hardly better than predicting no change. Barriers for electrons failed the same check (1.6 eV off, no better than no change), and oxynitrides, the interface's own dipole and the other properties are unchecked.", "properties": {"barrier for holes": {"bar": "missed, with an error in a change of 0.63 eV, where 0.5 was allowed and predicting no change gives 1.03", "least_change_taken_as_resolved": "0.65 eV"}}, "failed": {"barrier for electrons": "an error in a change of 1.63 eV, against a bar of 0.50 and 1.60 for predicting no change"}}, "known_limit": "Against 12 measured cases on GaN and SiC, ten of this method's conduction edges were within about 0.8 eV, as often high as low. MgO's was about 3 eV too low, and that of an oxide of Al and Ti 1.5 eV too high. So a change in the barrier for electrons between insulators was no better than predicting none.", "caveats": ["By our own rule, a cell is partly crystallised if its cations' strongest Bragg peak is over half a perfect crystal's. Glassy ones have 0.15 to 0.4 of it, and some lie between.", "The hybrid's gaps of these glasses can miss those of real films by about 2 eV either way. Silica's is 9.9 eV against a measured 8.9 (Afanas'ev and Stesmans, 2000), and MgO's barriers on GaN are 2.3 eV for holes and 0.1 for electrons, against a measured 1.2 and 2.8 (Supardan and colleagues, 2019)."], "against_photoemission": "This very pair wasn't compared. In the check's SiO₂ on 4H-SiC, the insulator's conduction edge over the channel's valence edge is 0.13 eV above one group's measured value, and the barrier for holes is 0.88 eV above one group's measured value. This design may miss by another amount.", "quench_ps": 14.4, "partly_crystallised": false, "strongest_bragg_peak_of_the_cations": 0.181, "barriers_ev": {"electrons": 0.935, "holes": 2.333}, "r2scan_gap_at_one_k_point_ev": 2.16, "largest_force_left_ev_angstrom": 0.036, "structure_from_learned_potential": {"lattice_angstrom": [[9.228, 5.328, 0.0], [-9.228, 5.328, 0.0], [0.0, 0.0, 46.404]], "sites_fractional": [["Si", 0.9964, 0.4983, 0.5912], ["Si", 0.1662, 0.8344, 0.5836], ["Si", 0.9975, 0.0028, 0.5933], ["Si", 0.165, 0.3364, 0.5913], ["Si", 0.3372, 0.6723, 0.5913], ["Si", 0.3334, 0.1707, 0.5915], ["Si", 0.5, 0.5025, 0.5915], ["Si", 0.6662, 0.8347, 0.5898], ["Si", 0.5022, 0.0008, 0.5905], ["Si", 0.6635, 0.3321, 0.5911], ["Si", 0.8288, 0.663, 0.5922], ["Si", 0.8324, 0.1664, 0.5912], ["C", 0.1659, 0.6664, 0.5777], ["C", 0.3335, 0.0024, 0.5776], ["C", 0.1648, 0.1672, 0.5784], ["C", 0.3328, 0.5029, 0.5777], ["C", 0.4998, 0.835, 0.5763], ["C", 0.4986, 0.3346, 0.5771], ["C", 0.6671, 0.6672, 0.5772], ["C", 0.8346, 0.0013, 0.5771], ["C", 0.6666, 0.1676, 0.5769], ["C", 0.8318, 0.5003, 0.5775], ["C", 0.9974, 0.834, 0.579], ["C", 0.999, 0.3344, 0.5772], ["Si", 0.1666, 0.6658, 0.5359], ["Si", 0.3341, 0.0012, 0.5358], ["Si", 0.166, 0.1671, 0.5371], ["Si", 0.3336, 0.5005, 0.5368], ["Si", 0.5004, 0.8335, 0.5361], ["Si", 0.4997, 0.3339, 0.5367], ["Si", 0.6664, 0.666, 0.5366], ["Si", 0.834, 0.0008, 0.5366], ["Si", 0.6671, 0.1669, 0.5365], ["Si", 0.8322, 0.4994, 0.5367], ["Si", 0.9986, 0.8335, 0.5363], ["Si", 0.9994, 0.3331, 0.5366], ["C", 0.1667, 0.5, 0.5228], ["C", 0.3333, 0.8333, 0.5228], ["C", 0.1667, 1.0, 0.5228], ["C", 0.3333, 0.3333, 0.5228], ["C", 0.5, 0.6667, 0.5228], ["C", 0.5, 0.1667, 0.5228], ["C", 0.6667, 0.5, 0.5228], ["C", 0.8333, 0.8333, 0.5228], ["C", 0.6667, 1.0, 0.5228], ["C", 0.8333, 0.3333, 0.5228], ["C", 0.0, 0.6667, 0.5228], ["C", 0.0, 0.1667, 0.5228], ["Si", 0.1667, 0.5, 0.482], ["Si", 0.3333, 0.8333, 0.482], ["Si", 0.1667, 1.0, 0.482], ["Si", 0.3333, 0.3333, 0.482], ["Si", 0.5, 0.6667, 0.482], ["Si", 0.5, 0.1667, 0.482], ["Si", 0.6667, 0.5, 0.482], ["Si", 0.8333, 0.8333, 0.482], ["Si", 0.6667, 1.0, 0.482], ["Si", 0.8333, 0.3333, 0.482], ["Si", 0.0, 0.6667, 0.482], ["Si", 0.0, 0.1667, 0.482], ["C", 0.1667, 0.6667, 0.4684], ["C", 0.3333, 0.0, 0.4684], ["C", 0.1667, 0.1667, 0.4684], ["C", 0.3333, 0.5, 0.4684], ["C", 0.5, 0.8333, 0.4684], ["C", 0.5, 0.3333, 0.4684], ["C", 0.6667, 0.6667, 0.4684], ["C", 0.8333, 0.0, 0.4684], ["C", 0.6667, 0.1667, 0.4684], ["C", 0.8333, 0.5, 0.4684], ["C", 0.0, 0.8333, 0.4684], ["C", 0.0, 0.3333, 0.4684], ["Si", 0.1667, 0.6667, 0.4278], ["Si", 0.3333, 0.0, 0.4278], ["Si", 0.1667, 0.1667, 0.4278], ["Si", 0.3333, 0.5, 0.4278], ["Si", 0.5, 0.8333, 0.4278], ["Si", 0.5, 0.3333, 0.4278], ["Si", 0.6667, 0.6667, 0.4278], ["Si", 0.8333, 0.0, 0.4278], ["Si", 0.6667, 0.1667, 0.4278], ["Si", 0.8333, 0.5, 0.4278], ["Si", 0.0, 0.8333, 0.4278], ["Si", 0.0, 0.3333, 0.4278], ["C", 1.0, 0.5, 0.4143], ["C", 0.1667, 0.8333, 0.4143], ["C", 0.0, 0.0, 0.4143], ["C", 0.1667, 0.3333, 0.4143], ["C", 0.3333, 0.6667, 0.4143], ["C", 0.3333, 0.1667, 0.4143], ["C", 0.5, 0.5, 0.4143], ["C", 0.6667, 0.8333, 0.4143], ["C", 0.5, 1.0, 0.4143], ["C", 0.6667, 0.3333, 0.4143], ["C", 0.8333, 0.6667, 0.4143], ["C", 0.8333, 0.1667, 0.4143], ["Si", 1.0, 0.5, 0.3735], ["Si", 0.1667, 0.8333, 0.3735], ["Si", 0.0, 0.0, 0.3735], ["Si", 0.1667, 0.3333, 0.3735], ["Si", 0.3333, 0.6667, 0.3735], ["Si", 0.3333, 0.1667, 0.3735], ["Si", 0.5, 0.5, 0.3735], ["Si", 0.6667, 0.8333, 0.3735], ["Si", 0.5, 1.0, 0.3735], ["Si", 0.6667, 0.3333, 0.3735], ["Si", 0.8333, 0.6667, 0.3735], ["Si", 0.8333, 0.1667, 0.3735], ["C", 0.1667, 0.6667, 0.3599], ["C", 0.3333, 0.0, 0.3599], ["C", 0.1667, 0.1667, 0.3599], ["C", 0.3333, 0.5, 0.3599], ["C", 0.5, 0.8333, 0.3599], ["C", 0.5, 0.3333, 0.3599], ["C", 0.6667, 0.6667, 0.3599], ["C", 0.8333, 0.0, 0.3599], ["C", 0.6667, 0.1667, 0.3599], ["C", 0.8333, 0.5, 0.3599], ["C", 0.0, 0.8333, 0.3599], ["C", 0.0, 0.3333, 0.3599], ["H", 0.1667, 0.6667, 0.3369], ["H", 0.3333, 0.0, 0.3369], ["H", 0.1667, 0.1667, 0.3369], ["H", 0.3333, 0.5, 0.3369], ["H", 0.5, 0.8333, 0.3369], ["H", 0.5, 0.3333, 0.3369], ["H", 0.6667, 0.6667, 0.3369], ["H", 0.8333, 0.0, 0.3369], ["H", 0.6667, 0.1667, 0.3369], ["H", 0.8333, 0.5, 0.3369], ["H", 0.0, 0.8333, 0.3369], ["H", 0.0, 0.3333, 0.3369], ["Si", 0.0001, 0.5046, 0.0005], ["Si", 0.1717, 0.8349, 0.9972], ["Si", 0.0009, 0.0013, 0.0022], ["Si", 0.1639, 0.3415, 0.0017], ["Si", 0.3313, 0.6702, 0.9986], ["Si", 0.3255, 0.1708, 0.9982], ["Si", 0.4913, 0.4974, 0.9995], ["Si", 0.6705, 0.8357, 0.0002], ["Si", 0.5021, 0.0037, 0.0057], ["Si", 0.666, 0.3414, 0.9975], ["Si", 0.8311, 0.6695, 0.9996], ["Si", 0.8426, 0.1717, 0.9988], ["C", 0.1679, 0.6717, 0.0136], ["C", 0.3338, 0.0048, 0.0119], ["C", 0.1652, 0.1716, 0.0143], ["C", 0.332, 0.505, 0.0141], ["C", 0.5026, 0.8366, 0.013], ["C", 0.4956, 0.332, 0.0124], ["C", 0.6632, 0.6657, 0.0131], ["C", 0.8338, 0.0025, 0.0139], ["C", 0.671, 0.1721, 0.0109], ["C", 0.8311, 0.5037, 0.0132], ["C", 0.0026, 0.8331, 0.0128], ["C", 0.9973, 0.3369, 0.015], ["Si", 0.1666, 0.6676, 0.0539], ["Si", 0.3327, 0.0007, 0.0542], ["Si", 0.167, 0.1681, 0.0546], ["Si", 0.3329, 0.5009, 0.0543], ["Si", 0.5003, 0.8332, 0.0545], ["Si", 0.499, 0.3332, 0.0535], ["Si", 0.666, 0.6659, 0.054], ["Si", 0.8337, 0.0007, 0.0544], ["Si", 0.6682, 0.1684, 0.054], ["Si", 0.8327, 0.5011, 0.0538], ["Si", 0.0006, 0.832, 0.0539], ["Si", 0.9996, 0.3338, 0.0547], ["C", 0.1667, 0.5, 0.0677], ["C", 0.3333, 0.8333, 0.0677], ["C", 0.1667, 1.0, 0.0677], ["C", 0.3333, 0.3333, 0.0677], ["C", 0.5, 0.6667, 0.0677], ["C", 0.5, 0.1667, 0.0677], ["C", 0.6667, 0.5, 0.0677], ["C", 0.8333, 0.8333, 0.0677], ["C", 0.6667, 1.0, 0.0677], ["C", 0.8333, 0.3333, 0.0677], ["C", 0.0, 0.6667, 0.0677], ["C", 0.0, 0.1667, 0.0677], ["Si", 0.1667, 0.5, 0.1085], ["Si", 0.3333, 0.8333, 0.1085], ["Si", 0.1667, 1.0, 0.1085], ["Si", 0.3333, 0.3333, 0.1085], ["Si", 0.5, 0.6667, 0.1085], ["Si", 0.5, 0.1667, 0.1085], ["Si", 0.6667, 0.5, 0.1085], ["Si", 0.8333, 0.8333, 0.1085], ["Si", 0.6667, 1.0, 0.1085], ["Si", 0.8333, 0.3333, 0.1085], ["Si", 0.0, 0.6667, 0.1085], ["Si", 0.0, 0.1667, 0.1085], ["C", 0.1667, 0.6667, 0.1221], ["C", 0.3333, 0.0, 0.1221], ["C", 0.1667, 0.1667, 0.1221], ["C", 0.3333, 0.5, 0.1221], ["C", 0.5, 0.8333, 0.1221], ["C", 0.5, 0.3333, 0.1221], ["C", 0.6667, 0.6667, 0.1221], ["C", 0.8333, 0.0, 0.1221], ["C", 0.6667, 0.1667, 0.1221], ["C", 0.8333, 0.5, 0.1221], ["C", 0.0, 0.8333, 0.1221], ["C", 0.0, 0.3333, 0.1221], ["Si", 0.1667, 0.6667, 0.1628], ["Si", 0.3333, 0.0, 0.1628], ["Si", 0.1667, 0.1667, 0.1628], ["Si", 0.3333, 0.5, 0.1628], ["Si", 0.5, 0.8333, 0.1628], ["Si", 0.5, 0.3333, 0.1628], ["Si", 0.6667, 0.6667, 0.1628], ["Si", 0.8333, 0.0, 0.1628], ["Si", 0.6667, 0.1667, 0.1628], ["Si", 0.8333, 0.5, 0.1628], ["Si", 0.0, 0.8333, 0.1628], ["Si", 0.0, 0.3333, 0.1628], ["C", 1.0, 0.5, 0.1762], ["C", 0.1667, 0.8333, 0.1762], ["C", 0.0, 0.0, 0.1762], ["C", 0.1667, 0.3333, 0.1762], ["C", 0.3333, 0.6667, 0.1762], ["C", 0.3333, 0.1667, 0.1762], ["C", 0.5, 0.5, 0.1762], ["C", 0.6667, 0.8333, 0.1762], ["C", 0.5, 1.0, 0.1762], ["C", 0.6667, 0.3333, 0.1762], ["C", 0.8333, 0.6667, 0.1762], ["C", 0.8333, 0.1667, 0.1762], ["Si", 1.0, 0.5, 0.217], ["Si", 0.1667, 0.8333, 0.217], ["Si", 0.0, 0.0, 0.217], ["Si", 0.1667, 0.3333, 0.217], ["Si", 0.3333, 0.6667, 0.217], ["Si", 0.3333, 0.1667, 0.217], ["Si", 0.5, 0.5, 0.217], ["Si", 0.6667, 0.8333, 0.217], ["Si", 0.5, 1.0, 0.217], ["Si", 0.6667, 0.3333, 0.217], ["Si", 0.8333, 0.6667, 0.217], ["Si", 0.8333, 0.1667, 0.217], ["C", 0.1667, 0.6667, 0.2306], ["C", 0.3333, 0.0, 0.2306], ["C", 0.1667, 0.1667, 0.2306], ["C", 0.3333, 0.5, 0.2306], ["C", 0.5, 0.8333, 0.2306], ["C", 0.5, 0.3333, 0.2306], ["C", 0.6667, 0.6667, 0.2306], ["C", 0.8333, 0.0, 0.2306], ["C", 0.6667, 0.1667, 0.2306], ["C", 0.8333, 0.5, 0.2306], ["C", 0.0, 0.8333, 0.2306], ["C", 0.0, 0.3333, 0.2306], ["H", 0.1667, 0.6667, 0.2537], ["H", 0.3333, 0.0, 0.2537], ["H", 0.1667, 0.1667, 0.2537], ["H", 0.3333, 0.5, 0.2537], ["H", 0.5, 0.8333, 0.2537], ["H", 0.5, 0.3333, 0.2537], ["H", 0.6667, 0.6667, 0.2537], ["H", 0.8333, 0.0, 0.2537], ["H", 0.6667, 0.1667, 0.2537], ["H", 0.8333, 0.5, 0.2537], ["H", 0.0, 0.8333, 0.2537], ["H", 0.0, 0.3333, 0.2537], ["Zn", 0.3968, 0.55, 0.6937], ["O", 0.3698, 0.0961, 0.6832], ["Zn", 0.3682, 0.6105, 0.811], ["O", 0.2848, 0.9568, 0.8432], ["O", 0.9618, 0.8816, 0.7549], ["O", 0.4724, 0.6866, 0.726], ["Zn", 0.6743, 0.6918, 0.6476], ["Zn", 0.5983, 0.2814, 0.9254], ["O", 0.7493, 0.0009, 0.7339], ["O", 0.5929, 0.1032, 0.9204], ["O", 0.8717, 0.1784, 0.9639], ["O", 0.2177, 0.8678, 0.7172], ["O", 0.1927, 0.1419, 0.7262], ["O", 0.006, 0.9961, 0.9676], ["O", 0.4213, 0.178, 0.8777], ["Si", 0.8067, 0.8879, 0.8873], ["O", 0.9971, 0.4697, 0.869], ["O", 0.7295, 0.7303, 0.8719], ["Zn", 0.8268, 0.4898, 0.6451], ["O", 0.5014, 0.8014, 0.7926], ["O", 0.9979, 0.3626, 0.9195], ["Si", 0.1523, 0.2336, 0.7031], ["O", 0.2806, 0.9717, 0.7856], ["O", 0.3369, 0.6891, 0.6259], ["O", 0.3402, 0.6889, 0.965], ["O", 0.7927, 0.5904, 0.8324], ["O", 0.255, 0.5941, 0.6777], ["Si", 0.2299, 0.9311, 0.6848], ["Zn", 0.4625, 0.9652, 0.785], ["Zn", 0.2069, 0.5912, 0.9335], ["O", 0.2696, 0.3136, 0.8667], ["Si", 0.9281, 0.6349, 0.8111], ["O", 0.4916, 0.9799, 0.7416], ["O", 0.6606, 0.331, 0.6263], ["Zn", 0.088, 0.1678, 0.8584], ["Zn", 0.34, 0.7745, 0.7323], ["O", 0.6122, 0.6365, 0.9252], ["O", 0.8053, 0.8825, 0.6742], ["Zn", 0.5011, 0.1565, 0.6485], ["O", 0.7973, 0.2051, 0.8803], ["O", 0.5067, 0.8317, 0.6726], ["O", 0.3408, 0.1749, 0.6266], ["Si", 0.3815, 0.0112, 0.8724], ["Zn", 0.0912, 0.5122, 0.7053], ["O", 0.1106, 0.3412, 0.7182], ["O", 0.5015, 0.0026, 0.625], ["O", 0.5994, 0.6747, 0.8226], ["O", 0.0202, 0.2961, 0.8295], ["O", 0.6631, 0.8363, 0.6243], ["O", 0.8233, 0.6567, 0.6277], ["O", 0.6728, 0.3599, 0.9634], ["O", 0.162, 0.0966, 0.8177], ["O", 0.824, 0.6802, 0.9631], ["Si", 0.0645, 0.4657, 0.8379], ["O", 0.1628, 0.3384, 0.6266], ["O", 0.288, 0.1588, 0.9632], ["O", 0.0774, 0.9215, 0.6759], ["O", 0.6885, 0.835, 0.9655], ["Zn", 0.1772, 0.2654, 0.8005], ["O", 0.5468, 0.4562, 0.8591], ["O", 0.4572, 0.3666, 0.913], ["Si", 0.6665, 0.0872, 0.7451], ["O", 0.9938, 0.4956, 0.6263], ["Zn", 0.8921, 0.5495, 0.9398], ["Zn", 0.3986, 0.235, 0.7118], ["Zn", 0.1307, 0.4214, 0.7582], ["O", 0.9327, 0.9985, 0.8677], ["O", 0.6603, 0.153, 0.6734], ["Si", 0.7545, 0.2881, 0.6935], ["O", 0.1399, 0.9725, 0.9208], ["Zn", 0.3321, 0.3386, 0.6438], ["O", 0.0038, 0.507, 0.9663], ["O", 0.0452, 0.8037, 0.8162], ["O", 0.9921, 0.9941, 0.6285], ["O", 0.2001, 0.8583, 0.9623], ["O", 0.6811, 0.1234, 0.78], ["O", 0.3194, 0.5127, 0.9192], ["O", 0.309, 0.3372, 0.6857], ["O", 0.6806, 0.7116, 0.7695], ["O", 0.5259, 0.4181, 0.7303], ["O", 0.2336, 0.575, 0.8382], ["Si", 0.6541, 0.8014, 0.797], ["O", 0.2553, 0.8312, 0.6615], ["Si", 0.8309, 0.7156, 0.7572], ["Zn", 0.171, 0.9579, 0.7482], ["O", 0.0151, 0.226, 0.774], ["Si", 0.6497, 0.0617, 0.8921], ["Si", 0.1343, 0.0793, 0.944], ["O", 0.1621, 0.5991, 0.7422], ["Si", 0.9717, 0.9785, 0.6638], ["O", 0.9213, 0.3872, 0.6814], ["Si", 0.1916, 0.962, 0.816], ["Si", 0.3443, 0.7435, 0.659], ["Si", 0.4155, 0.3279, 0.8778], ["Si", 0.0185, 0.2672, 0.9439], ["O", 0.5988, 0.5907, 0.6844], ["O", 0.5309, 0.0122, 0.8657], ["O", 0.7982, 0.954, 0.7997], ["O", 0.7915, 0.6411, 0.7256], ["Zn", 0.6624, 0.9967, 0.6478], ["O", 0.6865, 0.9331, 0.8957], ["O", 0.7022, 0.4134, 0.6895], ["Zn", 0.4674, 0.5485, 0.7539], ["O", 0.0875, 0.6803, 0.9206], ["O", 0.8577, 0.8602, 0.9193], ["Zn", 0.6473, 0.8441, 0.7041], ["Zn", 0.9944, 0.3256, 0.6468], ["Si", 0.6561, 0.5177, 0.7075], ["Si", 0.8912, 0.3656, 0.8936], ["O", 0.9858, 0.5212, 0.8143], ["O", 0.151, 0.3513, 0.967], ["Si", 0.4507, 0.5009, 0.9308], ["O", 0.4643, 0.4753, 0.9654], ["O", 0.3139, 0.4551, 0.782], ["Zn", 0.8551, 0.1677, 0.8034], ["O", 0.8698, 0.6199, 0.778], ["O", 0.792, 0.4252, 0.9078], ["O", 0.8358, 0.1618, 0.6263], ["O", 0.0796, 0.1752, 0.9268], ["O", 0.3115, 0.9065, 0.9007], ["Si", 0.7455, 0.7569, 0.943], ["Zn", 0.914, 0.0337, 0.7588], ["Si", 0.187, 0.8511, 0.9257], ["O", 0.0341, 0.142, 0.6778], ["O", 0.4995, 0.508, 0.6266], ["O", 0.7348, 0.2423, 0.7273], ["Si", 0.6683, 0.6117, 0.8473]]}, "structure_after_r2scan": {"lattice_angstrom": [[9.228, 5.328, 0.0], [-9.228, 5.328, 0.0], [0.0, 0.0, 46.404]], "sites_fractional": [["Si", 0.9955, 0.4956, 0.5915], ["Si", 0.1666, 0.8325, 0.5842], ["Si", 0.9983, 0.9998, 0.5932], ["Si", 0.1657, 0.3337, 0.5911], ["Si", 0.3377, 0.6686, 0.591], ["Si", 0.3335, 0.1675, 0.5913], ["Si", 0.5, 0.5003, 0.5912], ["Si", 0.667, 0.8327, 0.5897], ["Si", 0.5021, 0.9975, 0.5902], ["Si", 0.6625, 0.3291, 0.5909], ["Si", 0.8293, 0.6613, 0.5917], ["Si", 0.833, 0.1641, 0.591], ["C", 0.1659, 0.6643, 0.5781], ["C", 0.3337, 0.9999, 0.5773], ["C", 0.1649, 0.1647, 0.5783], ["C", 0.3328, 0.5001, 0.5774], ["C", 0.5001, 0.8322, 0.5762], ["C", 0.4985, 0.3325, 0.5769], ["C", 0.6671, 0.6654, 0.5771], ["C", 0.8352, 0.9992, 0.5771], ["C", 0.6667, 0.1653, 0.5769], ["C", 0.8315, 0.4977, 0.5774], ["C", 0.998, 0.832, 0.5786], ["C", 0.9995, 0.3328, 0.5774], ["Si", 0.1665, 0.6656, 0.536], ["Si", 0.3339, 0.0006, 0.5358], ["Si", 0.1659, 0.1665, 0.5371], ["Si", 0.3336, 0.5001, 0.5368], ["Si", 0.5005, 0.8331, 0.5362], ["Si", 0.4996, 0.3336, 0.5366], ["Si", 0.6663, 0.6657, 0.5366], ["Si", 0.8342, 0.0004, 0.5367], ["Si", 0.6672, 0.1664, 0.5365], ["Si", 0.8322, 0.4989, 0.5367], ["Si", 0.9989, 0.8333, 0.5362], ["Si", 0.9994, 0.3329, 0.5367], ["C", 0.1667, 0.5, 0.5228], ["C", 0.3333, 0.8333, 0.5228], ["C", 0.1667, 1.0, 0.5228], ["C", 0.3333, 0.3333, 0.5228], ["C", 0.5, 0.6667, 0.5228], ["C", 0.5, 0.1667, 0.5228], ["C", 0.6667, 0.5, 0.5228], ["C", 0.8333, 0.8333, 0.5228], ["C", 0.6667, 1.0, 0.5228], ["C", 0.8333, 0.3333, 0.5228], ["C", 0.0, 0.6667, 0.5228], ["C", 0.0, 0.1667, 0.5228], ["Si", 0.1667, 0.5, 0.482], ["Si", 0.3333, 0.8333, 0.482], ["Si", 0.1667, 1.0, 0.482], ["Si", 0.3333, 0.3333, 0.482], ["Si", 0.5, 0.6667, 0.482], ["Si", 0.5, 0.1667, 0.482], ["Si", 0.6667, 0.5, 0.482], ["Si", 0.8333, 0.8333, 0.482], ["Si", 0.6667, 1.0, 0.482], ["Si", 0.8333, 0.3333, 0.482], ["Si", 0.0, 0.6667, 0.482], ["Si", 0.0, 0.1667, 0.482], ["C", 0.1667, 0.6667, 0.4684], ["C", 0.3333, 0.0, 0.4684], ["C", 0.1667, 0.1667, 0.4684], ["C", 0.3333, 0.5, 0.4684], ["C", 0.5, 0.8333, 0.4684], ["C", 0.5, 0.3333, 0.4684], ["C", 0.6667, 0.6667, 0.4684], ["C", 0.8333, 0.0, 0.4684], ["C", 0.6667, 0.1667, 0.4684], ["C", 0.8333, 0.5, 0.4684], ["C", 0.0, 0.8333, 0.4684], ["C", 0.0, 0.3333, 0.4684], ["Si", 0.1667, 0.6667, 0.4278], ["Si", 0.3333, 0.0, 0.4278], ["Si", 0.1667, 0.1667, 0.4278], ["Si", 0.3333, 0.5, 0.4278], ["Si", 0.5, 0.8333, 0.4278], ["Si", 0.5, 0.3333, 0.4278], ["Si", 0.6667, 0.6667, 0.4278], ["Si", 0.8333, 0.0, 0.4278], ["Si", 0.6667, 0.1667, 0.4278], ["Si", 0.8333, 0.5, 0.4278], ["Si", 0.0, 0.8333, 0.4278], ["Si", 0.0, 0.3333, 0.4278], ["C", 1.0, 0.5, 0.4143], ["C", 0.1667, 0.8333, 0.4143], ["C", 0.0, 0.0, 0.4143], ["C", 0.1667, 0.3333, 0.4143], ["C", 0.3333, 0.6667, 0.4143], ["C", 0.3333, 0.1667, 0.4143], ["C", 0.5, 0.5, 0.4143], ["C", 0.6667, 0.8333, 0.4143], ["C", 0.5, 1.0, 0.4143], ["C", 0.6667, 0.3333, 0.4143], ["C", 0.8333, 0.6667, 0.4143], ["C", 0.8333, 0.1667, 0.4143], ["Si", 1.0, 0.5, 0.3735], ["Si", 0.1667, 0.8333, 0.3735], ["Si", 0.0, 0.0, 0.3735], ["Si", 0.1667, 0.3333, 0.3735], ["Si", 0.3333, 0.6667, 0.3735], ["Si", 0.3333, 0.1667, 0.3735], ["Si", 0.5, 0.5, 0.3735], ["Si", 0.6667, 0.8333, 0.3735], ["Si", 0.5, 1.0, 0.3735], ["Si", 0.6667, 0.3333, 0.3735], ["Si", 0.8333, 0.6667, 0.3735], ["Si", 0.8333, 0.1667, 0.3735], ["C", 0.1667, 0.6667, 0.3599], ["C", 0.3333, 0.0, 0.3599], ["C", 0.1667, 0.1667, 0.3599], ["C", 0.3333, 0.5, 0.3599], ["C", 0.5, 0.8333, 0.3599], ["C", 0.5, 0.3333, 0.3599], ["C", 0.6667, 0.6667, 0.3599], ["C", 0.8333, 0.0, 0.3599], ["C", 0.6667, 0.1667, 0.3599], ["C", 0.8333, 0.5, 0.3599], ["C", 0.0, 0.8333, 0.3599], ["C", 0.0, 0.3333, 0.3599], ["H", 0.1667, 0.6667, 0.3369], ["H", 0.3333, 0.0, 0.3369], ["H", 0.1667, 0.1667, 0.3369], ["H", 0.3333, 0.5, 0.3369], ["H", 0.5, 0.8333, 0.3369], ["H", 0.5, 0.3333, 0.3369], ["H", 0.6667, 0.6667, 0.3369], ["H", 0.8333, 0.0, 0.3369], ["H", 0.6667, 0.1667, 0.3369], ["H", 0.8333, 0.5, 0.3369], ["H", 0.0, 0.8333, 0.3369], ["H", 0.0, 0.3333, 0.3369], ["Si", 0.0008, 0.5023, 0.0004], ["Si", 0.1718, 0.8326, 0.9976], ["Si", 0.0012, 0.999, 0.002], ["Si", 0.1647, 0.339, 0.0018], ["Si", 0.3318, 0.668, 0.9986], ["Si", 0.3262, 0.1687, 0.9984], ["Si", 0.4919, 0.4953, 0.9993], ["Si", 0.6709, 0.8332, 0.9998], ["Si", 0.502, 0.0015, 0.0056], ["Si", 0.6665, 0.3388, 0.9974], ["Si", 0.8315, 0.667, 0.9998], ["Si", 0.8428, 0.1695, 0.9988], ["C", 0.1681, 0.6694, 0.0136], ["C", 0.334, 0.0031, 0.0121], ["C", 0.1653, 0.1695, 0.0143], ["C", 0.3327, 0.5028, 0.014], ["C", 0.5032, 0.8348, 0.0128], ["C", 0.4966, 0.3306, 0.0123], ["C", 0.6633, 0.6637, 0.013], ["C", 0.834, 0.0003, 0.0136], ["C", 0.6711, 0.1699, 0.0108], ["C", 0.8319, 0.5016, 0.0131], ["C", 0.0026, 0.8314, 0.0129], ["C", 0.9981, 0.3351, 0.0149], ["Si", 0.1664, 0.667, 0.0538], ["Si", 0.3328, 0.0004, 0.0542], ["Si", 0.1669, 0.1679, 0.0544], ["Si", 0.3329, 0.5005, 0.0541], ["Si", 0.5004, 0.8329, 0.0544], ["Si", 0.499, 0.3328, 0.0534], ["Si", 0.6659, 0.6655, 0.0539], ["Si", 0.8337, 0.0004, 0.0542], ["Si", 0.6682, 0.1678, 0.054], ["Si", 0.8328, 0.5007, 0.0537], ["Si", 0.0005, 0.8316, 0.0538], ["Si", 0.9996, 0.3334, 0.0546], ["C", 0.1667, 0.5, 0.0677], ["C", 0.3333, 0.8333, 0.0677], ["C", 0.1667, 1.0, 0.0677], ["C", 0.3333, 0.3333, 0.0677], ["C", 0.5, 0.6667, 0.0677], ["C", 0.5, 0.1667, 0.0677], ["C", 0.6667, 0.5, 0.0677], ["C", 0.8333, 0.8333, 0.0677], ["C", 0.6667, 1.0, 0.0677], ["C", 0.8333, 0.3333, 0.0677], ["C", 0.0, 0.6667, 0.0677], ["C", 0.0, 0.1667, 0.0677], ["Si", 0.1667, 0.5, 0.1085], ["Si", 0.3333, 0.8333, 0.1085], ["Si", 0.1667, 1.0, 0.1085], ["Si", 0.3333, 0.3333, 0.1085], ["Si", 0.5, 0.6667, 0.1085], ["Si", 0.5, 0.1667, 0.1085], ["Si", 0.6667, 0.5, 0.1085], ["Si", 0.8333, 0.8333, 0.1085], ["Si", 0.6667, 1.0, 0.1085], ["Si", 0.8333, 0.3333, 0.1085], ["Si", 0.0, 0.6667, 0.1085], ["Si", 0.0, 0.1667, 0.1085], ["C", 0.1667, 0.6667, 0.1221], ["C", 0.3333, 0.0, 0.1221], ["C", 0.1667, 0.1667, 0.1221], ["C", 0.3333, 0.5, 0.1221], ["C", 0.5, 0.8333, 0.1221], ["C", 0.5, 0.3333, 0.1221], ["C", 0.6667, 0.6667, 0.1221], ["C", 0.8333, 0.0, 0.1221], ["C", 0.6667, 0.1667, 0.1221], ["C", 0.8333, 0.5, 0.1221], ["C", 0.0, 0.8333, 0.1221], ["C", 0.0, 0.3333, 0.1221], ["Si", 0.1667, 0.6667, 0.1628], ["Si", 0.3333, 0.0, 0.1628], ["Si", 0.1667, 0.1667, 0.1628], ["Si", 0.3333, 0.5, 0.1628], ["Si", 0.5, 0.8333, 0.1628], ["Si", 0.5, 0.3333, 0.1628], ["Si", 0.6667, 0.6667, 0.1628], ["Si", 0.8333, 0.0, 0.1628], ["Si", 0.6667, 0.1667, 0.1628], ["Si", 0.8333, 0.5, 0.1628], ["Si", 0.0, 0.8333, 0.1628], ["Si", 0.0, 0.3333, 0.1628], ["C", 1.0, 0.5, 0.1762], ["C", 0.1667, 0.8333, 0.1762], ["C", 0.0, 0.0, 0.1762], ["C", 0.1667, 0.3333, 0.1762], ["C", 0.3333, 0.6667, 0.1762], ["C", 0.3333, 0.1667, 0.1762], ["C", 0.5, 0.5, 0.1762], ["C", 0.6667, 0.8333, 0.1762], ["C", 0.5, 1.0, 0.1762], ["C", 0.6667, 0.3333, 0.1762], ["C", 0.8333, 0.6667, 0.1762], ["C", 0.8333, 0.1667, 0.1762], ["Si", 1.0, 0.5, 0.217], ["Si", 0.1667, 0.8333, 0.217], ["Si", 0.0, 0.0, 0.217], ["Si", 0.1667, 0.3333, 0.217], ["Si", 0.3333, 0.6667, 0.217], ["Si", 0.3333, 0.1667, 0.217], ["Si", 0.5, 0.5, 0.217], ["Si", 0.6667, 0.8333, 0.217], ["Si", 0.5, 1.0, 0.217], ["Si", 0.6667, 0.3333, 0.217], ["Si", 0.8333, 0.6667, 0.217], ["Si", 0.8333, 0.1667, 0.217], ["C", 0.1667, 0.6667, 0.2306], ["C", 0.3333, 0.0, 0.2306], ["C", 0.1667, 0.1667, 0.2306], ["C", 0.3333, 0.5, 0.2306], ["C", 0.5, 0.8333, 0.2306], ["C", 0.5, 0.3333, 0.2306], ["C", 0.6667, 0.6667, 0.2306], ["C", 0.8333, 0.0, 0.2306], ["C", 0.6667, 0.1667, 0.2306], ["C", 0.8333, 0.5, 0.2306], ["C", 0.0, 0.8333, 0.2306], ["C", 0.0, 0.3333, 0.2306], ["H", 0.1667, 0.6667, 0.2537], ["H", 0.3333, 0.0, 0.2537], ["H", 0.1667, 0.1667, 0.2537], ["H", 0.3333, 0.5, 0.2537], ["H", 0.5, 0.8333, 0.2537], ["H", 0.5, 0.3333, 0.2537], ["H", 0.6667, 0.6667, 0.2537], ["H", 0.8333, 0.0, 0.2537], ["H", 0.6667, 0.1667, 0.2537], ["H", 0.8333, 0.5, 0.2537], ["H", 0.0, 0.8333, 0.2537], ["H", 0.0, 0.3333, 0.2537], ["Zn", 0.4089, 0.5321, 0.6937], ["O", 0.3752, 0.0763, 0.6827], ["Zn", 0.3778, 0.586, 0.8116], ["O", 0.2914, 0.9418, 0.8443], ["O", 0.9721, 0.8686, 0.7551], ["O", 0.487, 0.6693, 0.7255], ["Zn", 0.676, 0.6869, 0.6471], ["Zn", 0.6047, 0.2727, 0.9258], ["O", 0.7615, 0.9897, 0.7334], ["O", 0.6016, 0.0951, 0.921], ["O", 0.8736, 0.1752, 0.9638], ["O", 0.2231, 0.8486, 0.7171], ["O", 0.2122, 0.1259, 0.7267], ["O", 0.008, 0.9914, 0.9673], ["O", 0.4277, 0.1684, 0.8781], ["Si", 0.8146, 0.8784, 0.8871], ["O", 0.0025, 0.4628, 0.8688], ["O", 0.7397, 0.721, 0.8714], ["Zn", 0.82, 0.4858, 0.6448], ["O", 0.5067, 0.7794, 0.7916], ["O", 0.0044, 0.3602, 0.9196], ["Si", 0.1692, 0.2168, 0.7039], ["O", 0.2929, 0.9513, 0.7859], ["O", 0.3416, 0.6777, 0.6258], ["O", 0.3413, 0.685, 0.9648], ["O", 0.7985, 0.5773, 0.8315], ["O", 0.2665, 0.5753, 0.6774], ["Si", 0.2348, 0.9116, 0.6847], ["Zn", 0.474, 0.9462, 0.7851], ["Zn", 0.2075, 0.5835, 0.934], ["O", 0.2767, 0.301, 0.8648], ["Si", 0.9338, 0.6161, 0.8106], ["O", 0.5011, 0.962, 0.7412], ["O", 0.6569, 0.3254, 0.6261], ["Zn", 0.0873, 0.1661, 0.8588], ["Zn", 0.3525, 0.7573, 0.7328], ["O", 0.6152, 0.6293, 0.9247], ["O", 0.8138, 0.8685, 0.6742], ["Zn", 0.5022, 0.1488, 0.6479], ["O", 0.8049, 0.198, 0.8811], ["O", 0.5144, 0.8178, 0.6725], ["O", 0.3408, 0.1682, 0.6263], ["Si", 0.388, 0.0014, 0.8734], ["Zn", 0.1078, 0.4928, 0.7064], ["O", 0.1354, 0.328, 0.7199], ["O", 0.5015, 0.9952, 0.6248], ["O", 0.6039, 0.6573, 0.8226], ["O", 0.0129, 0.2746, 0.8317], ["O", 0.6673, 0.8339, 0.6243], ["O", 0.8252, 0.6546, 0.6271], ["O", 0.6737, 0.3546, 0.9633], ["O", 0.1688, 0.0729, 0.8159], ["O", 0.8241, 0.6742, 0.9632], ["Si", 0.0637, 0.4465, 0.8378], ["O", 0.1651, 0.3343, 0.6265], ["O", 0.2897, 0.1554, 0.9633], ["O", 0.0837, 0.9017, 0.6743], ["O", 0.6899, 0.8297, 0.965], ["Zn", 0.2022, 0.2406, 0.7976], ["O", 0.5551, 0.4442, 0.8596], ["O", 0.4576, 0.3585, 0.913], ["Si", 0.6755, 0.0723, 0.7449], ["O", 0.988, 0.4893, 0.6268], ["Zn", 0.8937, 0.546, 0.9398], ["Zn", 0.4155, 0.2168, 0.7115], ["Zn", 0.1458, 0.4053, 0.7596], ["O", 0.942, 0.9891, 0.8677], ["O", 0.6674, 0.1468, 0.6727], ["Si", 0.7695, 0.2761, 0.6934], ["O", 0.1459, 0.9696, 0.9207], ["Zn", 0.3339, 0.3326, 0.6434], ["O", 0.0046, 0.5029, 0.9661], ["O", 0.0575, 0.7816, 0.8159], ["O", 0.9961, 0.9891, 0.6286], ["O", 0.201, 0.8539, 0.9627], ["O", 0.6913, 0.1071, 0.7796], ["O", 0.3231, 0.5091, 0.9184], ["O", 0.3224, 0.3201, 0.6854], ["O", 0.6904, 0.6948, 0.7695], ["O", 0.5441, 0.4012, 0.7289], ["O", 0.2332, 0.5522, 0.8361], ["Si", 0.6604, 0.783, 0.7968], ["O", 0.2592, 0.81, 0.6619], ["Si", 0.8417, 0.7024, 0.757], ["Zn", 0.1818, 0.9398, 0.7488], ["O", 0.0297, 0.21, 0.7755], ["Si", 0.6579, 0.0537, 0.8927], ["Si", 0.1371, 0.0747, 0.9441], ["O", 0.1777, 0.5828, 0.743], ["Si", 0.9802, 0.9649, 0.6638], ["O", 0.939, 0.3605, 0.6837], ["Si", 0.2019, 0.9413, 0.816], ["Si", 0.3513, 0.7266, 0.6591], ["Si", 0.4202, 0.3174, 0.878], ["Si", 0.0209, 0.2622, 0.9441], ["O", 0.6099, 0.5723, 0.683], ["O", 0.5383, 0.0046, 0.8665], ["O", 0.8037, 0.9363, 0.7996], ["O", 0.8029, 0.6332, 0.725], ["Zn", 0.6642, 0.9913, 0.6474], ["O", 0.694, 0.924, 0.895], ["O", 0.7331, 0.4136, 0.6882], ["Zn", 0.4829, 0.531, 0.7534], ["O", 0.0894, 0.6764, 0.9204], ["O", 0.862, 0.8502, 0.9192], ["Zn", 0.6581, 0.8312, 0.7039], ["Zn", 0.9984, 0.3225, 0.6461], ["Si", 0.6725, 0.5066, 0.7065], ["Si", 0.897, 0.3603, 0.8937], ["O", 0.9822, 0.4955, 0.8136], ["O", 0.1533, 0.348, 0.9669], ["Si", 0.4528, 0.495, 0.9305], ["O", 0.4652, 0.472, 0.9651], ["O", 0.3325, 0.4336, 0.7817], ["Zn", 0.8637, 0.1515, 0.8041], ["O", 0.8792, 0.604, 0.7772], ["O", 0.7962, 0.419, 0.9075], ["O", 0.8378, 0.1592, 0.626], ["O", 0.0813, 0.17, 0.9268], ["O", 0.3189, 0.9006, 0.9021], ["Si", 0.7467, 0.7501, 0.943], ["Zn", 0.9206, 0.0181, 0.7599], ["Si", 0.1904, 0.8464, 0.9263], ["O", 0.047, 0.1242, 0.6795], ["O", 0.5001, 0.5043, 0.6263], ["O", 0.7376, 0.227, 0.727], ["Si", 0.6765, 0.5987, 0.8475]]}, "definitions": "The barrier for holes is the channel's valence edge less the insulator's, and that for electrons is the insulator's conduction edge less the channel's. By our own rule, the glass's valence edge passes over one filled level for every 20 anions, which in oxides usually puts it 0.2 to 0.7 eV under the highest, and with nitrogen can put it further. Its conduction edge passes over up to as many empty levels that are spread over fewer than ten atoms.", "run_times": ["r²SCAN and HSE06 on the channel's crystal (8 atoms): 8 s on 16 vCPUs (Intel Xeon).", "melt, quench and vibrations of the glass with PET-MAD, 6 runs (125 atoms): 3,108 to 3,259 s each on 4 vCPUs (AMD EPYC).", "r²SCAN relaxation of the glass in the DFT code, 6 runs (125 atoms): 172 to 608 s each on 16 vCPUs (AMD EPYC, Intel Xeon).", "levels of the glass in the DFT code, once with HSE06 and twice with dielectric-dependent PBE0, 6 runs (125 atoms): 510 to 662 s each on 16 vCPUs (AMD EPYC, Intel Xeon).", "melt and quench of the insulator on the channel with PET-MAD, 10 runs (295 atoms): 763 to 2,133 s each on 16 vCPUs (AMD EPYC, Intel Xeon).", "r²SCAN relaxation of the stack in the DFT code, 10 runs (391 atoms): 216 to 434 s each on 16 vCPUs (Intel Xeon)."]}